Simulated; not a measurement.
{"what": "The passage of one W atom through monolayer 1H-MoTe₂ with one Mo vacancy.", "series": ["Metals through monolayer 1H-MoTe₂ with one Mo vacancy (the metal changes)", "W through openings in monolayer 1H-MoTe₂ (the opening changes)", "W through sheets with one metal vacancy (the sheet changes)"], "method": "Plane-wave PAW DFT in our DFT code, with a smooth cutoff about 450 eV, Gaussian smearing of 0.01 eV, a dipole correction and a search for lower electronic states at each minimum and top. Structures, and every value that names no other method, are from r²SCAN+rVV10 on Γ alone, at its own lattice constant. The values of HSE06+rVV10, rev-vdW-DF2, RPBE are single points at those structures, and not their own minima or saddles. HSE06's rVV10 has our DFT code's own fitted damping. RPBE has no dispersion. Each value under energies includes the change that r²SCAN+rVV10 gave on a Γ-centred 3×3 k-mesh. The periodic cell is neutral, with one guest, and the sheet free-standing, with no substrate, metal film or field. Energies are static, with no zero-point or thermal terms, and with collinear spin and no spin–orbit coupling.", "search": "The learned potential PET-MAD-S 1.6 proposed the structures: it dropped the atom on up to ten spots of each face (or of one, where they're alike) and put it at 16 random places in the sheet, all within 2.6 Å of the defect's middle, and relaxed 1 way through, of which 1 had its minima relaxed in DFT. The minima and tops given here were then relaxed in r²SCAN+rVV10, with every atom free and the cell fixed, the tops by a climbing elastic band. The atom was also dropped into the widest channel, and straight over the potential's best landing, in r²SCAN+rVV10 itself. The path is the lowest over all those hops, which may be joined through copies by symmetry. Hops that looked far lower than the highest weren't climbed. No path was tried on which the atom stays behind in place of one of the sheet's, so a lower route may exist.", "lab_check": "The barriers are unchecked, as we found no measured one for a metal's passage through a known opening. Against related measurements, mostly on supported sheets or bulk crystals, r²SCAN+rVV10 missed two of our marks. Taking a top under the free atom's energy plus 0.3 eV as passable, it gave 4 of 5 reported outcomes (3 of them inferred with DFT's help), but not the only one that was blocked, Au at bilayer silica. For K on graphene it gave a binding 46% (0.46 eV) stronger, and a height just over 7% lower, than those on graphite, against marks of 25% and 7%. It met our marks on 6 bond lengths in graphene's holes (1.2% off on average; 4 are EXAFS fits of N-doped carbon powders) and on adatoms' sites and magnetism (5 of 6 right, but not Co's site).", "known_errors": "The search can miss a lower path or minimum. A second one, with other random starts and twice the effort, moved 5 of 58 random cases' barriers by over 0.1 eV: one down by 0.4 eV (53%), and four up by 8 to 14%. Another learned potential led DFT to a barrier over 0.1 eV lower in 2 of 27 (by 4 to 5%), and to such a deeper minimum in 1 of 28 (by 7% of its binding). Cells about twice as large moved 10 barriers by 0.05 eV on average (1.5% of their mean, but 45% of the smallest), and their binding energies by up to 7%, though the cases that depend most on the k-mesh weren't among them. In 4 cases VASP, on the same structures, differed by up to 0.02 eV in the barrier (at most 8%) and up to 0.13 eV in the binding energy (29% of that one).", "definitions": "A minimum counts if the guest has pulled none of the sheet's atoms from its place and lies within 3.4 Å of the defect's axis, or else only where no other was found. A landing is the lowest such one that an atom dropped from that side relaxed into, which can lie within the sheet, or at which the proposed paths stopped at over 2.3 Å from the middle on that side, if the way from there has the same top. A barrier is the path's top over that landing, so it leaves out the energy to get away again afterwards. The binding energy is the free atom's and the empty sheet's, less that of the deepest minimum that counts, which needn't lie on the path. A height is over the sheet's middle plane, as that lies about the atom. The solid metal is bcc W.", "empty_sheet": {"cell": "Te42Mo20", "unstrained_lattice_constant_A": 3.54, "faces_are_alike": true, "widest_straight_channel_radius_to_the_nuclei_A": 2.06, "cell_moment_muB": {"r²SCAN+rVV10": 4.0, "HSE06+rVV10": 4.0, "rev-vdW-DF2": 4.0, "RPBE": 4.0}, "highest_filled_and_lowest_empty_level_from_the_upper_vacuum_eV": {"r²SCAN+rVV10": [-4.87, -4.43], "HSE06+rVV10": [-5.09, -4.28]}, "about": "This is the lowest form that was found from starts near the plain cut. One whose atoms have hopped to other sites could be lower.", "largest_move_as_the_opening_relaxed_A": 0.32}, "free_atom_moment_muB": {"r²SCAN+rVV10": 6.0, "HSE06+rVV10": 6.0, "rev-vdW-DF2": 6.0, "RPBE": 6.0}, "outcome": "A trap lies on the path, out of which the atom has to climb about 7.5 eV in r²SCAN+rVV10, more than the barrier from above. In r²SCAN+rVV10 the opening holds the atom 9.9 eV more tightly than the perfect sheet does, so getting away costs more than passing.", "energies": {"barrier_from_above_eV": {"r²SCAN+rVV10": 0.12, "HSE06+rVV10": 0.01, "rev-vdW-DF2": 0.25, "RPBE": 0.22}, "binding_energy_eV": {"r²SCAN+rVV10": 11.58, "HSE06+rVV10": 11.95, "rev-vdW-DF2": 11.98, "RPBE": 10.82}, "top_over_the_free_atom_eV": {"r²SCAN+rVV10": -3.97, "HSE06+rVV10": -4.16, "rev-vdW-DF2": -4.18, "RPBE": -3.28}, "top_over_the_deepest_minimum_eV": {"r²SCAN+rVV10": 7.6, "HSE06+rVV10": 7.79, "rev-vdW-DF2": 7.8, "RPBE": 7.54}, "deepest_minimum_over_the_solid_metal_eV": {"r²SCAN+rVV10": -3.22}, "top_over_the_solid_metal_eV": {"r²SCAN+rVV10": 4.39}, "deepest_minimum_over_an_adatom_on_the_perfect_sheet_eV": {"r²SCAN+rVV10": -9.93, "HSE06+rVV10": -10.26, "rev-vdW-DF2": -10.23, "RPBE": -9.76}, "top_over_an_adatom_on_the_perfect_sheet_eV": {"r²SCAN+rVV10": -2.33, "HSE06+rVV10": -2.47, "rev-vdW-DF2": -2.42, "RPBE": -2.22}}, "agreement": {"barrier_from_above": "The 4 functionals span 0.24 eV (200% of r²SCAN+rVV10's value), and agree on the sign.", "binding_energy": "The 4 functionals span 1.16 eV (10% of r²SCAN+rVV10's value), and agree on the sign.", "top_over_the_free_atom": "The 4 functionals span 0.90 eV (23% of r²SCAN+rVV10's value), and agree on the sign."}, "landing_from_above": {"height_A": 2.73, "nearest_neighbours_A": {"Te": [2.54, 2.55, 2.55]}, "guest_hirshfeld_moment_muB": 2.38, "guest_bader_charge_e": 0.61, "largest_move_of_a_sheet_atom_A": 0.65, "cell_moment_muB": {"r²SCAN+rVV10": 2.0, "HSE06+rVV10": 2.0, "rev-vdW-DF2": 2.0, "RPBE": 2.0}, "highest_filled_and_lowest_empty_level_from_the_upper_vacuum_eV": {"r²SCAN+rVV10": [-4.66, -4.26], "HSE06+rVV10": [-4.95, -4.14]}}, "deepest_minimum": {"height_A": -0.0, "nearest_neighbours_A": {"Te": [2.72, 2.72, 2.72, 2.72, 2.72, 2.72]}, "guest_hirshfeld_moment_muB": 0.0, "guest_bader_charge_e": 0.74, "largest_move_of_a_sheet_atom_A": 0.32, "cell_moment_muB": {"r²SCAN+rVV10": 0.0, "HSE06+rVV10": 0.0, "rev-vdW-DF2": 0.0, "RPBE": 0.0}, "highest_filled_and_lowest_empty_level_from_the_upper_vacuum_eV": {"r²SCAN+rVV10": [-5.06, -3.89], "HSE06+rVV10": [-5.3, -3.77]}}, "top_of_the_path": {"height_A": 2.2, "nearest_neighbours_A": {"Te": [2.56, 2.56, 2.57]}, "guest_hirshfeld_moment_muB": 2.59, "guest_bader_charge_e": 0.66, "largest_move_of_a_sheet_atom_A": 0.82, "cell_moment_muB": {"r²SCAN+rVV10": 2.0, "HSE06+rVV10": 2.0, "rev-vdW-DF2": 2.0, "RPBE": 2.0}, "highest_filled_and_lowest_empty_level_from_the_upper_vacuum_eV": {"r²SCAN+rVV10": [-4.71, -4.26], "HSE06+rVV10": [-5.04, -4.2]}, "energy_of_bending_the_sheet_alone_eV": 1.32}, "path": {"about": "From above to below, in r²SCAN+rVV10, without the finer mesh. Energies count from the landing from above, and the images' include the smearing's entropy.", "steps": [{"minimum_eV": 0.0, "height_A": 2.73, "nearest_neighbours_A": {"Te": [2.54, 2.55, 2.55]}}, {"hop": "climbed", "top_eV": 0.13, "images_height_A": [2.73, 2.2, 1.26, 0.55, 0.17, 0.01, -0.02, -0.15, -0.18], "images_eV": [0.0, 0.13, -1.51, -5.2, -6.95, -7.4, -6.84, -4.44, -4.85], "images_cell_moment_muB": [2.0, 2.0, 0.0, 0.0, 0.0, 0.0, 0.0, 0.0, 2.0], "its_dips_relaxed": [{"minimum_eV": -7.4, "height_A": 0.0, "nearest_neighbours_A": {"Te": [2.72, 2.72, 2.72, 2.72, 2.72, 2.72]}}]}, {"minimum_eV": -4.85, "height_A": -0.18, "nearest_neighbours_A": {"Mo": [2.66, 2.66], "Te": [2.7, 2.7, 2.72, 2.72, 2.9, 3.0]}}, {"hop": "climbed", "top_eV": -4.47, "images_height_A": [-0.18, -0.17, -0.07, -0.03, -0.0], "images_eV": [-4.85, -4.47, -5.99, -6.78, -7.4], "images_cell_moment_muB": [2.0, 2.0, 0.0, 0.0, 0.0]}, {"minimum_eV": -7.4, "height_A": -0.0, "nearest_neighbours_A": {"Te": [2.72, 2.72, 2.72, 2.72, 2.72, 2.72]}}, {"hop": "a copy of another by symmetry", "top_eV": -4.47, "images_height_A": [0.0, 0.03, 0.07, 0.17, 0.18], "images_eV": [-7.4, -6.78, -5.99, -4.47, -4.85], "images_cell_moment_muB": [0.0, 0.0, 0.0, 2.0, 2.0]}, {"minimum_eV": -4.85, "height_A": 0.18, "nearest_neighbours_A": {"Mo": [2.66, 2.66], "Te": [2.7, 2.7, 2.72, 2.72, 2.9, 3.0]}}, {"hop": "a copy of another by symmetry", "top_eV": 0.13, "images_height_A": [0.18, 0.15, 0.02, -0.01, -0.17, -0.55, -1.26, -2.2, -2.73], "images_eV": [-4.85, -4.44, -6.84, -7.4, -6.95, -5.2, -1.51, 0.13, 0.0], "images_cell_moment_muB": [2.0, 0.0, 0.0, 0.0, 0.0, 0.0, 0.0, 2.0, 2.0], "its_dips_relaxed": [{"minimum_eV": -7.4, "height_A": -0.0, "nearest_neighbours_A": {"Te": [2.72, 2.72, 2.72, 2.72, 2.72, 2.72]}}]}, {"minimum_eV": 0.0, "height_A": -2.73, "nearest_neighbours_A": {"Te": [2.54, 2.55, 2.55]}}], "crosses_this_far_from_the_axis_A": 0.0}, "structures": {"about": "Cartesian positions in Å, from r²SCAN+rVV10, of the guest and of 24 of the sheet's atoms about its way.", "cell": [[15.928, 3.065, 0.0], [-10.619, 12.261, 0.0], [0.0, 0.0, 18.0]], "empty": ["Te 1.80 -1.00 1.67", "Te 1.80 -1.00 -1.67", "Mo -1.86 3.22 0.00", "Te 0.00 1.91 1.51", "Te 0.00 1.90 -1.51", "Te -1.76 5.14 1.86", "Te -1.76 5.14 -1.86", "Mo 3.71 -0.03 0.00", "Mo 1.85 3.23 0.00", "Te 3.54 2.03 1.79", "Te 3.54 2.03 -1.79", "Te -3.57 -4.09 1.83", "Te -3.57 -4.09 -1.83", "Mo -1.83 -3.14 0.00", "Te 0.00 -4.06 1.80", "Te 0.00 -4.06 -1.80", "Mo -3.72 -0.03 0.00", "Te -1.80 -1.00 1.67", "Te -1.80 -1.00 -1.67", "Te -3.55 2.03 1.79", "Te -3.55 2.03 -1.79", "Mo 1.83 -3.14 0.00", "Te 3.58 -4.09 1.83", "Te 3.57 -4.09 -1.83"], "landing_from_above": ["W 0.00 0.00 2.88", "Te 2.05 -1.19 1.95", "Te 1.70 -0.99 -1.56", "Mo -1.85 3.19 0.03", "Te -0.01 2.37 1.95", "Te -0.01 1.97 -1.56", "Te -1.81 5.21 1.82", "Te -1.78 5.12 -1.85", "Mo 3.64 0.04 0.02", "Mo 1.85 3.14 0.02", "Te 3.57 2.07 1.81", "Te 3.51 2.03 -1.81", "Te -3.61 -4.17 1.81", "Te -3.54 -4.09 -1.83", "Mo -1.83 -3.17 0.03", "Te 0.01 -4.13 1.80", "Te 0.00 -4.06 -1.78", "Mo -3.65 0.00 0.03", "Te -2.06 -1.20 1.97", "Te -1.64 -0.95 -1.51", "Te -3.58 2.06 1.81", "Te -3.52 2.02 -1.79", "Mo 1.85 -3.19 0.03", "Te 3.62 -4.17 1.82", "Te 3.55 -4.09 -1.85"], "deepest_minimum": ["W 0.00 0.00 0.00", "Te 1.77 -1.02 1.79", "Te 1.77 -1.02 -1.79", "Mo -1.77 3.07 0.00", "Te 0.00 2.05 1.80", "Te 0.00 2.05 -1.80", "Te -1.77 5.11 1.80", "Te -1.77 5.11 -1.80", "Mo 3.55 0.00 0.00", "Mo 1.77 3.06 0.00", "Te 3.54 2.04 1.80", "Te 3.54 2.04 -1.80", "Te -3.54 -4.09 1.79", "Te -3.54 -4.09 -1.79", "Mo -1.77 -3.07 0.00", "Te 0.00 -4.09 1.80", "Te 0.00 -4.09 -1.80", "Mo -3.54 0.00 0.00", "Te -1.77 -1.02 1.80", "Te -1.77 -1.02 -1.80", "Te -3.54 2.04 1.79", "Te -3.54 2.04 -1.80", "Mo 1.77 -3.07 0.00", "Te 3.54 -4.09 1.80", "Te 3.54 -4.09 -1.80"], "top_of_the_path": ["W 0.01 0.00 2.40", "Te 2.19 -1.28 2.03", "Te 1.71 -1.00 -1.52", "Mo -1.84 3.23 0.04", "Te -0.02 2.54 2.03", "Te -0.01 1.99 -1.53", "Te -1.83 5.26 1.81", "Te -1.77 5.12 -1.86", "Mo 3.66 0.01 0.04", "Mo 1.83 3.17 0.04", "Te 3.57 2.07 1.82", "Te 3.49 2.02 -1.79", "Te -3.64 -4.21 1.82", "Te -3.54 -4.08 -1.83", "Mo -1.86 -3.17 0.07", "Te 0.01 -4.13 1.81", "Te 0.00 -4.03 -1.76", "Mo -3.67 -0.04 0.07", "Te -2.20 -1.28 2.09", "Te -1.65 -0.96 -1.46", "Te -3.58 2.06 1.81", "Te -3.49 2.00 -1.76", "Mo 1.89 -3.20 0.04", "Te 3.65 -4.21 1.81", "Te 3.56 -4.10 -1.86"]}, "run_times": ["relaxation with r²SCAN+rVV10 in our DFT code (3 atoms): 9 s on 8 vCPUs (AMD EPYC).", "starting structures, relaxed by the learned potential PET-MAD-S 1.6 (62 atoms): 40 s on 4 vCPUs (AMD EPYC).", "r²SCAN+rVV10 relaxations in our DFT code, with searches for lower electronic states, 28 runs (62 to 63 atoms): 251 to 2,916 s each on 16 vCPUs (AMD EPYC).", "a search for resting places and paths, by the learned potential PET-MAD-S 1.6 (63 atoms): 264 s on 8 vCPUs (AMD EPYC).", "r²SCAN+rVV10 climbing elastic band in our DFT code, with a search for lower electronic states at its top, 2 runs (63 atoms): 2,669 to 3,177 s each on 16 vCPUs (AMD EPYC).", "single points in our DFT code, with searches for lower electronic states, by r²SCAN+rVV10, rev-vdW-DF2, RPBE, 5 runs (1 to 63 atoms): 36 to 2,628 s each on 16 vCPUs (AMD EPYC).", "HSE06+rVV10 single point in our DFT code, started from r²SCAN+rVV10's, with searches for lower electronic states, 5 runs (1 to 63 atoms): 16 to 86 s each on one H200.", "single points in our DFT code, with searches for lower electronic states, by r²SCAN+rVV10 (62 atoms): 571 s on 16 vCPUs (AMD EPYC).", "r²SCAN+rVV10 relaxation of the solid metal in our DFT code (1 atoms): 9 s on 8 vCPUs (AMD EPYC)."]}